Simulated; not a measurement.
{"formula": "LiSr3IrO6", "space_group": "C2/c", "property": "electric field gradients and quadrupole couplings", "method": {"name": "r²SCAN", "program": "dft", "known_error": "These runs use the DFT code's usual PAW data, as the ground state did."}, "notes": ["The gradients are for atoms at rest. Vzz is the tensor's principal value of largest size. A coupling is the size of eQVzz/h, for the isotope's tabulated quadrupole moment Q (Stone, IAEA, INDC(NDS)-0833, 2021). A site's number counts its element's sites in the structure's order.", "Spin–orbit coupling is left out, which can move the gradients at and beside Ir. In our tests it moved some heavy elements' by next to nothing, and Bi's in Bi₂Se₃ by over half.", "The gradients are those of the magnetic state, whose order, uneven filling of the orbitals or slight distortion can give a site a gradient or an asymmetry that the structure's symmetry forbids. Where it makes a site's atoms differ, the largest is given. An NQR line leaves out the hyperfine field of that order, which would split it.", "The gradient at Ir depends on how its open d shell is filled, which spin–orbit coupling, left out here, can change. In our tests on four salts of Fe with nearly degenerate d orbitals, the splittings were mostly 1.6 to 3 times too large.", "The remaining notes are on the crystal's structure and ground state.", "The magnetic orders were compared without spin–orbit coupling, which is strong on Ir, and can change which is lowest.", "r²SCAN can choose the wrong magnetic order, or give one to a crystal that really has none."], "caution": "Some of these results are doubtful; see the notes after them.", "values": {"sites": {"Li": {"Vzz_1e21_V_per_m2": -0.095, "asymmetry": 0.9, "isotope": "7Li", "quadrupole_coupling_size_MHz": 0.092, "highest_NQR_line_MHz": 0.052}, "Sr1": {"Vzz_1e21_V_per_m2": 3.71, "asymmetry": 0.98, "isotope": "87Sr", "quadrupole_coupling_size_MHz": 27.3, "highest_NQR_line_MHz": 4.18}, "Sr2": {"Vzz_1e21_V_per_m2": 4.5, "asymmetry": 0.92, "isotope": "87Sr", "quadrupole_coupling_size_MHz": 33.2, "highest_NQR_line_MHz": 5.14}, "Ir": {"Vzz_1e21_V_per_m2": 23.5, "asymmetry": 0.25, "Vzz_axis": "towards a neighbouring O", "isotope": "191Ir", "quadrupole_coupling_size_MHz": 464, "highest_NQR_line_MHz": 234}, "O1": {"Vzz_1e21_V_per_m2": 6.13, "asymmetry": 0.13, "isotope": "17O", "quadrupole_coupling_size_MHz": 3.79, "highest_NQR_line_MHz": 1.13}, "O2": {"Vzz_1e21_V_per_m2": 8.38, "asymmetry": 0.41, "isotope": "17O", "quadrupole_coupling_size_MHz": 5.18, "highest_NQR_line_MHz": 1.51}, "O3": {"Vzz_1e21_V_per_m2": 8.6, "asymmetry": 0.46, "isotope": "17O", "quadrupole_coupling_size_MHz": 5.32, "highest_NQR_line_MHz": 1.54}}}, "structure": {"cell": {"a": 9.163, "b": 9.646, "c": 6.757, "beta": 92.5}, "sites": [["Li", "4e", 0, 0.7391, 0.25], ["Sr", "4e", 0, 0.3924, 0.25], ["Sr", "8f", 0.1842, 0.0713, 0.3934], ["Ir", "4c", 0.25, 0.25, 0], ["O", "8f", 0.0721, 0.1524, 0.0553], ["O", "8f", 0.1297, 0.4138, 0.9137], ["O", "8f", 0.2264, 0.1843, 0.7184]], "relaxed_in": "r²SCAN", "starting_structure": "a calculated one from the Materials Project"}, "ground_state": {"method": "r²SCAN", "program": "dft", "energy_above_hull_meV_per_atom": 0, "magnetic_order": "antiferromagnetic"}, "notes_on_the_results": {"notes": ["By Löwdin's projections in the DFT code, Ir's d orbitals hold 6.80 electrons, and dxy + dx²−y² − (dxz + dyz)/2 − dz² is +0.48, with z along the axis of Vzz. These counts move charge from anions to cations, so they compare only between sites with like neighbours, and to about 0.03 electron. A positive imbalance makes Vzz more positive, but uneven p orbitals, which aren't counted, often outweigh it.", "The gradient at Ir is less sure than the known error says.", "Where the asymmetry is near 1, Vzz's sign and axis say little.", "The remaining notes are on the crystal's structure and ground state.", "The crystal's relaxation began in space group R-3c with 22 atoms in the primitive cell, and didn't keep that symmetry.", "Against the structure on which the magnetic orders were first compared, the lowest one's relaxation strains the crystal by up to 1.3% and shifts atoms by up to 0.11 Å.", "Without a U, the gap in r²SCAN of a compound with moments on an open d shell can be several times too narrow.", "By the formula's charges, its Ir has four 5d electrons, and in an octahedron spin–orbit coupling usually leaves such an ion with no moment (J = 0). So the real crystal may well have no moments on Ir, and no order of them. In our tests K₂OsBr₆ and Ba₂YIrO₆ kept their moments even with the coupling, though both are really non-magnetic (Warzanowski et al., doi:10.1103/PhysRevB.108.125120, 2023; and Hammerath et al., arXiv:1707.06027, 2017).", "We don't give the band gap with spin–orbit coupling, which is in doubt."]}, "run_times": {"this_property": ["r²SCAN single point with electric field gradients (44 atoms, 250 k-points, spin-polarised): 1.9 min on 16 vCPUs (Intel Xeon).", "r²SCAN single point (44 atoms, 250 k-points, spin-polarised): 2.9 min on 16 vCPUs (AMD EPYC).", "Together these used 77 vCPU-minutes."]}}